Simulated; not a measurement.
{"material": "amorphous SiO₂/largely crystalline HfO₂ with an oxide layer of 75% Sr and 25% Sc", "family": "dipole layers between amorphous silica and largely crystalline hafnia", "design": {"dopant": "Sc", "codopant": "Sr", "share": 75}, "added_cations_1e14_per_cm2": {"Sc": 1.81, "Sr": 5.44}, "method": "Learned potentials made this structure. NEP89 quenched the two films, and PET-MAD relaxed them, and then, with every mass set to 25 u, melted the middle of the stack at 5000 K, held it at 3200 K for 4.5 ps, cooled it to 1400 K in 9 ps and then to 100 K, and relaxed it. r²SCAN at 500 eV (PAW, Γ point, dipole correction) then relaxed it for up to 12 steps, towards 0.12 eV/Å. Atoms tagged 0 stayed where the potentials put them, and those tagged 2 moved as one body. The undoped stacks' and crystalline oxides' values were calculated beforehand in the DFT code, with the same PAW files. A threshold shift is the vacuum step of a blank, which is the same stack with a layer of HfO₂, less this stack's.", "check_against_measurements": "This method missed its check: for six elements, differences between mean shifts were 0.32 V off, where 0.25 was allowed and predicting no change gives 0.44. That supports a large change's direction, and not its size. The other quantities are unchecked. Measured with Sc alone, in other stacks: −0.05 V for a whole film of its oxide, with fixed charge taken out (Adachi et al., ECS Transactions 11(4), 157, 2007). Measured with Sr alone, in other stacks: the most negative of five caps of unknown dose (Kirsch et al., Applied Physics Letters, 2008), whose shifts were 0.25 to 0.6 V in size (Sivasubramani et al., VLSI Symposium 2007).", "limits": "There is no silicon channel, gate metal or fixed charge, and the layer was put at the interface by hand. The potentials have no explicit long-range electrostatics. PET-MAD's energies favour large dipoles more than r²SCAN's do, so it probably exaggerates differences between layers. The slab's free faces can set its gap. The melt's height is fixed by an assumed volume for each oxide, which the added thickness mostly repeats.", "note": "This is one small glass. Its step scatters from glass to glass by 0.6 to 1.2 V, depending on the layer, so only the mean of many is a prediction. A state's shares are as the DFT code divides it among the atoms, and another division would give other shares.", "zero_of_the_shifts": "The blank only adds HfO₂ to HfO₂, which should shift nothing, yet its vacuum step lies 0.26 ± 0.05 V from that of the stack with no layer, for an unknown cause. So the zero of these shifts is unsure by about that much, and those from the blank were mostly more negative than the measured ones.", "threshold_shift_of_all_cells_V": {"mean": -0.955, "standard_error": 0.077, "cells": 127, "mean_from_the_stack_with_no_layer": -0.691}, "r2SCAN": {"vacuum_step_hafnia_less_silica_eV": -1.201, "slab_gap_eV": 3.961, "highest_filled_state_shares": {"O": 0.94, "Si": 0.01, "Hf": 0.02, "Sr": 0.03, "Sc": 0.01}, "lowest_empty_state_shares": {"O": 0.39, "Si": 0.0, "Hf": 0.61, "Sr": 0.0, "Sc": 0.0}, "threshold_shift_V": 0.405, "largest_force_left_eV_per_angstrom": 0.087, "dopants": {"Sc": {"effective_coordination_number": 5.09, "oxygen_bond_angstrom": 2.107, "share_of_its_oxygens_on_Si": 0.56, "share_of_its_oxygens_on_Hf": 0.44}, "Sr": {"effective_coordination_number": 5.66, "oxygen_bond_angstrom": 2.558, "share_of_its_oxygens_on_Si": 0.68, "share_of_its_oxygens_on_Hf": 0.5}}, "Si_O_Si_bridges": 40, "oxygens_on_one_Si": 16, "O_O_bonds": 0}, "structure_from_the_learned_potentials": {"cell_angstrom": [10.5, 10.5, 29.0], "elements": "O Si O O Si O O O Si O O O Si Si O O Si O O Si Si Si O O O O O O O Si Si O O Si O Si Si O Si O O O O O O O Si O O Si O Si O Si O Si O O O Si O O O Si O O Si Si O O O O O O Hf O O Hf O Hf O Hf O O Hf O O O O O O Hf O O Hf Hf O O Hf O Hf O O O O O O Hf Hf Hf O Hf O Hf Hf O Hf O O O O Hf O O O Hf Hf O O Hf O O O Hf O O Hf O O O Hf O O O O Sr Sr Sr O O O O O Sr O O Sc O Sc Sr Sr", "tags": "11101001111001111000000001101101110011010000100011111010011010010000101122212222121121212211212111112211211111222112112211221221122212111222122111111111111111111", "positions_angstrom": [[9.842, 9.405, 10.31], [8.301, 9.758, 16.076], [5.993, 6.192, 9.167], [5.727, 4.44, 7.384], [4.218, 7.316, 11.954], [9.86, 3.636, 5.984], [4.069, 10.345, 7.723], [5.828, 7.325, 12.321], [2.111, 1.256, 10.884], [6.868, 3.823, 9.748], [3.567, 5.975, 12.565], [3.89, 1.062, 5.38], [5.192, 7.603, 6.168], [6.081, 0.916, 11.193], [0.767, 5.499, 10.468], [3.16, 5.818, 9.185], [1.592, 6.298, 9.383], [2.062, 2.992, 5.733], [9.553, 6.292, 6.142], [6.739, 4.906, 8.542], [4.602, 10.347, 6.177], [10.162, 10.208, 6.61], [0.714, 2.523, 7.92], [4.682, 3.587, 5.296], [3.867, 2.398, 7.639], [7.974, 8.088, 13.132], [2.321, 2.043, 12.231], [0.279, 1.008, 5.813], [8.971, 2.399, 9.178], [8.626, 8.733, 9.412], [3.622, 2.554, 6.019], [1.49, 7.871, 9.876], [5.334, 1.724, 12.328], [6.994, 8.406, 11.899], [6.201, 0.14, 6.345], [4.479, 6.776, 9.012], [0.892, 9.08, 10.719], [2.065, 10.159, 10.725], [4.22, 1.172, 8.665], [3.125, 1.656, 9.737], [7.399, 4.626, 5.408], [4.439, 8.884, 5.47], [8.222, 4.952, 7.855], [5.248, 6.187, 5.374], [5.52, 0.961, 9.628], [1.017, 6.368, 7.85], [5.783, 4.693, 5.791], [9.318, 7.638, 8.478], [0.686, 4.984, 13.913], [10.026, 4.983, 15.057], [3.45, 8.578, 12.705], [2.004, 8.821, 13.446], [1.598, 10.312, 17.544], [8.778, 4.847, 6.308], [6.337, 9.856, 11.675], [7.301, 9.563, 6.848], [8.658, 9.953, 6.069], [0.572, 1.634, 10.374], [0.774, 8.826, 12.334], [10.303, 7.266, 7.234], [7.578, 1.561, 11.122], [10.142, 0.188, 8.164], [4.367, 7.405, 7.539], [8.079, 2.954, 10.433], [7.586, 9.566, 8.45], [0.325, 8.695, 6.58], [10.347, 1.604, 8.932], [0.586, 2.57, 6.305], [8.774, 3.759, 11.626], [6.732, 8.081, 6.445], [7.766, 7.956, 10.539], [4.299, 7.695, 10.357], [8.619, 9.419, 21.69], [5.12, 6.696, 21.889], [1.621, 8.17, 23.274], [4.954, 7.24, 14.815], [3.362, 1.774, 23.698], [10.367, 0.334, 22.168], [5.113, 4.166, 21.692], [10.367, 5.582, 22.175], [1.706, 5.196, 18.078], [5.122, 8.169, 23.279], [3.319, 5.486, 20.086], [3.39, 2.946, 19.454], [6.868, 0.332, 22.176], [8.675, 5.052, 18.171], [6.866, 1.772, 23.704], [8.158, 2.287, 18.429], [10.37, 9.465, 23.642], [1.618, 6.695, 21.887], [6.15, 4.84, 14.265], [8.873, 3.71, 19.583], [1.617, 1.446, 21.882], [7.208, 8.64, 15.685], [8.614, 2.918, 23.279], [1.734, 9.623, 19.376], [3.348, 0.208, 20.073], [6.486, 8.224, 19.208], [6.694, 1.565, 17.248], [5.759, 3.296, 17.996], [1.614, 2.918, 23.276], [6.873, 9.465, 23.652], [1.163, 7.798, 18.53], [10.306, 10.236, 19.916], [3.37, 7.026, 23.698], [9.868, 9.471, 15.831], [8.872, 7.58, 18.716], [4.91, 4.207, 19.557], [6.912, 6.783, 14.538], [3.106, 6.727, 18.244], [10.366, 1.771, 23.7], [3.368, 5.583, 22.173], [8.619, 6.696, 21.888], [5.095, 9.745, 19.485], [1.727, 3.93, 19.644], [8.617, 1.449, 21.886], [10.371, 6.248, 18.19], [9.653, 3.469, 15.515], [3.372, 9.468, 23.65], [10.371, 7.023, 23.703], [5.965, 2.567, 15.634], [8.429, 9.403, 19.521], [5.125, 9.416, 21.693], [5.118, 1.445, 21.89], [6.885, 6.021, 16.482], [8.621, 8.169, 23.276], [6.867, 5.581, 22.177], [10.415, 5.276, 20.073], [8.206, 10.185, 17.7], [3.367, 0.332, 22.172], [6.858, 4.214, 23.653], [1.624, 9.417, 21.689], [5.33, 0.148, 17.68], [5.114, 2.92, 23.278], [6.879, 0.16, 20.089], [4.941, 5.752, 18.099], [7.093, 6.458, 18.413], [8.608, 4.168, 21.695], [6.872, 7.022, 23.704], [1.614, 4.167, 21.693], [5.481, 4.463, 16.174], [10.36, 4.214, 23.649], [3.363, 4.217, 23.65], [3.581, 8.374, 19.227], [2.211, 9.933, 14.597], [4.699, 9.502, 15.48], [10.224, 1.561, 17.049], [0.624, 3.703, 11.92], [0.144, 2.809, 19.195], [8.714, 5.679, 14.3], [7.857, 0.782, 15.589], [10.403, 6.082, 16.241], [3.64, 4.628, 15.526], [9.953, 6.696, 12.49], [2.974, 7.622, 16.487], [6.841, 5.16, 20.006], [3.161, 6.366, 14.708], [1.503, 7.553, 14.319], [1.253, 8.857, 16.14], [4.106, 3.492, 13.168], [7.712, 2.906, 13.879]]}, "structure_after_r2SCAN": {"cell_angstrom": [10.5, 10.5, 29.0], "elements": "O Si O O Si O O O Si O O O Si Si O O Si O O Si Si Si O O O O O O O Si Si O O Si O Si Si O Si O O O O O O O Si O O Si O Si O Si O Si O O O Si O O O Si O O Si Si O O O O O O Hf O O Hf O Hf O Hf O O Hf O O O O O O Hf O O Hf Hf O O Hf O Hf O O O O O O Hf Hf Hf O Hf O Hf Hf O Hf O O O O Hf O O O Hf Hf O O Hf O O O Hf O O Hf O O O Hf O O O O Sr Sr Sr O O O O O Sr O O Sc O Sc Sr Sr", "tags": "11101001111001111000000001101101110011010000100011111010011010010000101122212222121121212211212111112211211111222112112211221221122212111222122111111111111111111", "positions_angstrom": [[9.737, 9.357, 10.299], [7.969, 9.442, 15.873], [5.979, 6.176, 9.185], [5.727, 4.44, 7.384], [4.059, 7.305, 11.9], [9.86, 3.636, 5.984], [4.069, 10.345, 7.723], [5.667, 7.308, 12.324], [2.081, 1.024, 10.804], [6.859, 3.802, 9.734], [3.364, 5.931, 12.359], [3.89, 1.062, 5.38], [5.192, 7.603, 6.168], [6.141, 0.836, 11.1], [0.831, 5.014, 10.308], [3.166, 5.805, 9.174], [1.551, 6.084, 9.396], [2.062, 2.992, 5.733], [9.553, 6.292, 6.142], [6.739, 4.906, 8.542], [4.602, 10.347, 6.177], [10.162, 10.208, 6.61], [0.714, 2.523, 7.92], [4.682, 3.587, 5.296], [3.867, 2.398, 7.639], [7.889, 7.88, 13.042], [2.265, 1.636, 12.247], [0.279, 1.008, 5.813], [8.982, 2.421, 9.127], [8.552, 8.675, 9.407], [3.622, 2.554, 6.019], [1.2, 7.513, 10.233], [5.43, 1.663, 12.239], [6.914, 8.297, 11.847], [6.201, 0.14, 6.345], [4.479, 6.776, 9.012], [0.779, 8.995, 10.683], [1.989, 9.972, 10.308], [4.22, 1.172, 8.665], [3.156, 1.612, 9.788], [7.399, 4.626, 5.408], [4.439, 8.884, 5.47], [8.222, 4.952, 7.855], [5.248, 6.187, 5.374], [5.56, 0.953, 9.558], [1.017, 6.368, 7.85], [5.783, 4.693, 5.791], [9.318, 7.638, 8.478], [0.628, 4.898, 13.887], [9.843, 4.829, 14.913], [3.297, 8.553, 12.679], [1.832, 8.784, 13.4], [1.132, 9.846, 17.402], [8.778, 4.847, 6.308], [6.348, 9.778, 11.579], [7.301, 9.563, 6.848], [8.658, 9.953, 6.069], [0.558, 1.528, 10.364], [0.68, 9.138, 12.302], [10.303, 7.266, 7.234], [7.637, 1.476, 11.024], [10.142, 0.188, 8.164], [4.367, 7.405, 7.539], [8.081, 2.921, 10.385], [7.586, 9.566, 8.45], [0.325, 8.695, 6.58], [10.347, 1.604, 8.932], [0.586, 2.57, 6.305], [8.761, 3.695, 11.601], [6.732, 8.081, 6.445], [7.671, 7.84, 10.474], [4.239, 7.732, 10.32], [8.237, 8.947, 21.51], [4.737, 6.224, 21.71], [1.238, 7.698, 23.095], [4.644, 6.752, 14.729], [2.979, 1.302, 23.519], [9.984, -0.138, 21.989], [4.73, 3.695, 21.513], [9.984, 5.111, 21.996], [1.314, 4.757, 17.889], [4.739, 7.697, 23.1], [2.944, 5.072, 19.89], [3.03, 2.537, 19.257], [6.485, -0.14, 21.996], [8.335, 4.647, 17.974], [6.483, 1.3, 23.524], [7.795, 1.904, 18.218], [9.987, 8.993, 23.462], [1.235, 6.224, 21.707], [5.985, 4.56, 14.018], [8.499, 3.304, 19.392], [1.234, 0.974, 21.703], [6.825, 8.375, 15.467], [8.231, 2.447, 23.1], [1.356, 9.197, 19.217], [2.973, -0.228, 19.903], [6.115, 7.838, 18.983], [6.338, 1.26, 17.025], [5.381, 2.954, 17.763], [1.232, 2.446, 23.096], [6.49, 8.994, 23.472], [0.827, 7.345, 18.476], [9.932, 9.817, 19.779], [2.987, 6.554, 23.519], [9.51, 9.092, 15.578], [8.512, 7.164, 18.605], [4.541, 3.804, 19.345], [6.673, 6.515, 14.351], [2.727, 6.294, 18.071], [9.984, 1.299, 23.52], [2.985, 5.111, 21.994], [8.236, 6.224, 21.708], [4.74, 9.368, 19.294], [1.351, 3.488, 19.456], [8.234, 0.977, 21.707], [10.007, 5.853, 18.067], [9.523, 3.291, 15.316], [2.989, 8.996, 23.471], [9.988, 6.551, 23.524], [5.768, 2.324, 15.416], [8.065, 9.014, 19.331], [4.742, 8.944, 21.514], [4.735, 0.973, 21.71], [6.617, 5.728, 16.296], [8.238, 7.698, 23.097], [6.484, 5.109, 21.998], [10.046, 4.821, 19.907], [7.895, 9.77, 17.508], [2.984, -0.14, 21.993], [6.475, 3.742, 23.474], [1.241, 8.945, 21.51], [5.003, -0.175, 17.523], [4.731, 2.448, 23.099], [6.52, -0.25, 19.92], [4.577, 5.366, 17.872], [6.741, 6.065, 18.239], [8.226, 3.696, 21.516], [6.489, 6.55, 23.525], [1.232, 3.695, 21.513], [5.176, 4.188, 15.889], [9.977, 3.742, 23.47], [2.98, 3.745, 23.471], [3.262, 8.015, 18.883], [1.996, 9.668, 14.722], [4.308, 8.968, 15.552], [9.93, 1.216, 16.789], [0.565, 3.417, 12.023], [-0.231, 2.388, 18.987], [8.555, 5.497, 14.124], [7.615, 0.498, 15.435], [10.142, 5.962, 16.103], [3.382, 4.203, 15.112], [9.892, 6.581, 12.351], [2.512, 7.09, 16.274], [6.476, 4.72, 19.815], [2.742, 5.984, 14.472], [1.227, 7.406, 13.994], [0.825, 8.38, 15.989], [4.05, 3.39, 12.77], [7.539, 2.636, 13.722]]}, "run_times": ["melt and quench of 2 cells with the learned potential PET-MAD, 64 runs (161 atoms): 1,983 to 5,101 s each on 4 vCPUs (AMD EPYC, Intel Xeon).", "r²SCAN relaxation, 127 runs (161 atoms): 94 to 748 s each on 16 vCPUs (AMD EPYC, Intel Xeon).", "HSE06 single point, 4 runs (161 atoms): 388 to 964 s each on 16 vCPUs (AMD EPYC, Intel Xeon)."]}